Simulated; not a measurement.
{"formula": "La2Co3", "space_group": "P-3m1", "property": "magnetic ground state among collinear orders", "method": {"name": "r²SCAN+rVV10", "program": "dft", "known_error": "On metals of V to Ni other than oxides and halides in our tests, it told rightly whether a magnet has a net moment or is an antiferromagnet in 82 of 96, made strong magnets' net moments 14% too large on average, and gave moments to 13 of 22 that have no magnetic order. Its competing phases and elements may have used any of our builds. Put on one zero, their energies agreed within 0.13 meV per atom in nine of ten, but about one magnetic run in fifty ended in another state."}, "notes": ["The moments are spins alone, and a site's is that within a sphere whose radius is about 0.4 of its atom's shortest bond.", "A label such as Co1 counts that element's sites, in the structure's order.", "Moments that are too large can reverse the polarisation's sign, as they do in iron.", "r²SCAN puts the magnetic metals Cr, Fe and Co too low in energy beside many of their compounds, so one that has been made can seem unstable, most of all where that element is among its competing phases.", "In our tests, without rVV10, r²SCAN made most magnetic metals' net moments too large, a few by over half. A weak moment can be several times too large, and even a large one may not be real."], "caution": "Some of these results are doubtful; see the notes after them.", "structure": {"cell": {"a": 4.066, "c": 7.943}, "sites": [["La", "2d", "1/3", "2/3", 0.3027], ["Co", "1a", 0, 0, 0], ["Co", "2d", "1/3", "2/3", 0.9601]], "relaxed_in": "r²SCAN+rVV10", "starting_structure": "a calculated one from the Alexandria database"}, "values": {"magnetic_order": "ferromagnetic", "kind_of_order_is_decided_in_this_method": true, "net_moment_μB_per_formula_unit": 6.33, "magnetisation_T": 0.65, "site_moments_μB": {"La": 0.11, "Co1": 1.97, "Co2": 1.74}, "spin_polarisation_at_fermi_level_percent": -18, "list_of_orders": [{"order": "parallel spins", "energy_meV_per_magnetic_atom": 0}, {"order": "parallel spins with another filling of the orbitals", "energy_meV_per_magnetic_atom": 15.0}, {"order": "spins opposed in none of the Co1–Co2 pairs at 2.37 Å and half of the Co2–Co2 pairs at 7.68 Å", "energy_meV_per_magnetic_atom": 28}]}, "ground_state": {"method": "r²SCAN+rVV10", "program": "dft", "energy_above_hull_meV_per_atom": 37}, "notes_on_the_results": {"notes": ["By their coarse meshes of k-points, the list's energies can be several meV off.", "The polarisation is averaged over about 0.1 eV, and is negative since it favours the minority spin.", "The crystal's strongest bonds, judged by their lengths, formed layers before its relaxation, and now form a three-dimensional network.", "Another structure of this formula, a measured one (COD 1524411) in space group Cmce, lies 5 meV per atom below the crystal.", "This is the lowest state found from 12 collinear starts. The list's distances and energies, per Co, are from rougher runs with fewer k-points, on the structure relaxed from parallel spins. With the two compared states relaxed and with the full k-points, the best other state of short period (spins opposed in none of the Co1–Co2 pairs at 2.37 Å and all of Co2–Co2 at 7.68 Å) lies 49 meV per Co higher. An order that turns over less often, as with two layers up and two down, or unevenly, as with one spin in four, lies closer to parallel spins, at +26 meV per Co with the full k-points, but isn't counted as the best other state. The list leaves out further states, from +15.0 up."]}}